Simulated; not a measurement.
{"formula": "SrMgF4", "space_group": "Cmc2_1", "property": "point defect", "of": {"defect": "La on Sr's site"}, "method": {"name": "r²SCAN supercell at one k-point, searched from several starting structures in PBEsol, corrected for its size, and set against HSE06's band edges", "program": "VASP 6.6.1, with our DFT code for the band edges and the permittivity, and pydefect 0.10.1 for the correction", "known_error": "Twenty donors' levels were 0.15 eV from measured ones on average, but the seven deeper than 0.1 eV were 0.4 off and the worst 1.4; formation energies were 0.5 eV off for Schottky and Frenkel pairs, nearly all in halides, and a like calculation of neutral oxygen vacancies was 0.8 eV off."}, "notes": ["Charges from +1 to −1 were calculated, in a supercell of 72 atoms whose images lie 10.9 Å apart. There, at one mean-value k-point, away from Γ, VASP relaxed twelve defect structures with PBEsol, and then, with r²SCAN, the best at each charge that the defect held. A relaxation stops, often at its first step in the second functional, once it is predicted to gain under 4 meV more in the first or 8 meV in the second, and that gain is counted. One that runs out of steps may have up to 50 meV left. The size correction (after Kumagai and Oba) uses a static permittivity of 6.8 to 16.4 by axis.", "The remaining notes are on the crystal's structure and ground state.", "The gap of a halide in r²SCAN is typically 25 to 35% too narrow, by our tests."], "caution": "Some of these results are doubtful; see the notes after them.", "structure": {"cell": {"a": 3.942, "b": 14.403, "c": 5.61}, "sites": [["Sr", "4a", 0, 0.1578, 0], ["Mg", "4a", 0, 0.4156, 0.0532], ["F", "4a", 0, 0.0844, 0.5743], ["F", "4a", 0, 0.2984, 0.2457], ["F", "4a", 0, 0.3384, 0.7684], ["F", "4a", 0, 0.4659, 0.3888]], "relaxed_in": "r²SCAN", "starting_structure": "a measured one from the Crystallography Open Database"}, "values": {"host_band_gap_eV": 9.12, "stable_charges": [1, 0], "further_charges_may_be_stable": true, "transition_levels": [{"charges": "+1/0", "above_valence_band_eV": null, "below_conduction_band_eV": null}], "formation_energy_with_fermi_level_at_valence_band_top_eV": {"+1": -7.0, "0": null}, "formation_energy_with_fermi_level_in_mid_gap_eV": -2.44, "growth_for_these_energies": {"favours_the_defect": "most", "chemical_potentials_from_elements_at_0_K_eV": {"La": -0.79, "Sr": -1.23}, "in_equilibrium_with": ["the phases into which the crystal would decompose, in its place", "solid MgF₂ from the Materials Project", "solid SrF₂ from the Materials Project", "solid LaF₃ from the Materials Project", "solid La₂Mg₁₇ from the Materials Project"]}, "unpaired_electrons": {"+1": 0, "0": 1}}, "ground_state": {"method": "r²SCAN", "program": "our DFT code", "energy_above_hull_meV_per_atom": 18, "magnetic_order": "none"}, "notes_on_the_results": {"notes": ["Aligned by the mean electrostatic potential, HSE06's valence-band top lies 1.08 eV below r²SCAN's, and its conduction-band bottom 0.30 eV above r²SCAN's, whose gap is 7.75 eV with the supercell's settings. Unless it is said below, a deep level stays put while those edges move, so its depth changes by that edge's shift.", "It isn't known whether the defect can turn negative.", "At a charge of +1, it has 9 F at 2.40 to 2.66 Å, where Sr had 9 F at 2.45 to 2.91 Å. At a charge of 0 the defect has the localised electron. 99% of its orbital is on one La. The La's 9 bonds to F, of 2.40 to 2.66 Å, lengthen by between 0.09 and 0.47 Å. The La moves 0.28 Å relative to those neighbours.", "These energies put the crystal 18 meV per atom above its competing phases of other formulas, which is within the functional's error, so it is taken as level with them, which narrows the chemical potentials' range or fixes them.", "The following capture's numbers are only for information, and aren't settled, since the energy of one of its two charges isn't. At a charge of 0 the defect can capture a hole from the valence-band top, which frees 5.98 eV. The atoms then move, by 5.0 amu^½ Å in mass-weighted distance, and give 1.77 eV to phonons, so the emission peaks at 4.21 eV. Of that relaxation, 0.72 eV is the correction for the cell's size, mostly for the ions' polarisation beyond it. The motion and its forces are only those within the cell. By the forces that set off that motion, the phonons' mean energy is 44 meV, and so the Huang–Rhys factor is 40. That makes the band 0.66 eV wide at half its height in the cold, and 0.79 eV at 300 K. The two states' parabolas cross 2.5 eV up, which is the classical barrier to capture without light. Any error in HSE06's gap passes into these energies.", "Where La has a partly filled d or f shell, its levels are less sure, since r²SCAN misplaces such a shell. At a charge of −1 the extra electrons spread widely from each of the search's usual starting structures that settled in PBEsol, whose conduction band lies too low. So four distorted starting structures were relaxed again at a k-point where that band lies 0.59 eV higher. The lowest structure that kept those electrons localised was relaxed in r²SCAN at the usual k-point, and kept them there too.", "At a charge of 0 the electron settles on La, whose empty 4f levels r²SCAN puts too low, so that charge's energy and levels aren't settled.", "These numbers aren't settled, and are only for information. With the Fermi level at the valence-band top, the formation energy came out at −1.02 eV at a charge of 0. A localised carrier's energy is from an orbital of the distorted cell without it, and moves with its band edge from r²SCAN to HSE06. Counted from the valence-band top, the runs put the level (+1/0) at 5.98 eV.", "With the Fermi level at the valence-band top, the formation energy is 10.76 eV at a charge of −1. By these runs that charge is never stable, and in a larger cell the defect may not keep it.", "F₂ is taken as no richer than at 1000 K and 1 bar, and all else is at 0 K. With the Fermi level less than 7.00 eV above the valence-band top its energy is below zero, so it would form until it had pushed the Fermi level back.", "Only the nearest neighbours are listed, so longer bonds may be left out. HSE06 often makes so wide a gap too narrow, by a few tenths of an eV or, in the widest, by over 2 eV, so levels may lie further from one edge or both than is given, and one just inside the true gap may be missed. The edges' error also passes into the formation energies of charged states, and of those with a shallow or localised carrier.", "Another form of this crystal is 2 meV per atom lower, so this one may be unstable to a distortion that this supercell can't hold."]}, "run_times": {"this_property": ["Our DFT code, r²SCAN single point (12 atoms, 60 k-points): 10 s on 4 vCPUs (AMD EPYC).", "Our DFT code, HSE06 single point with band energies (12 atoms, 36 k-points, bands at 3 k-points): 34 s on 16 vCPUs (AMD EPYC).", "Our DFT code, r²SCAN single point with band energies (12 atoms, 144 k-points, bands at 4 k-points): 12 s on 4 vCPUs (AMD EPYC).", "Our DFT code, r²SCAN DFPT Γ-point phonons, permittivity and Born charges with their ground state (12 atoms, 60 k-points, further k-points of its own for the field's response): 22 s on 16 vCPUs (AMD EPYC).", "pydefect, finite-size charge corrections, 18 runs: 2 to 3 s each on 4 vCPUs, summing to 43 s.", "Its runs, timed or not, include those on the perfect crystal, and any on an element, but not those behind its hull of competing phases."]}}